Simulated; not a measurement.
{"film": "Rh", "face": "Rh(111)", "precursor": "Rh(C2H4)2Cp", "co_reactants": ["O2", "H2"], "abbreviations": {"CpH": "cyclopentadiene, C5H6", "Cp": "cyclopentadienyl, C5H5"}, "about": "A calculated cycle of thermal atomic layer deposition (ALD), in growth on one face of the film itself, so it says nothing of nucleation on another material. Its values are calculated, and use a measurement only where they say so. The precursor and the process may never have been tried, and volatility wasn't calculated. * marks an adsorbed species, (g) a gas and (s) a solid. Formulas show which atoms are joined, and no multiple bonds.", "caveat": "In rev-vdW-DF2's tests of this slab with Cl, CO and an adatom, a finer k-mesh than the energies' moved an energy of adsorption by up to 0.01 eV (0.6%), a wider cell (where the site was the same) by 0.04 eV (2.1%), and more held layers by 0.06 eV (3.0%), where the percentages are of those energies' mean size. The clean slab has no moment in rev-vdW-DF2, but r²SCAN+rVV10 has a magnetic state that is 3 meV an atom lower, which isn't used.", "series": ["Thermal ALD on Rh(111) with O2 and then H2, in which the metal's precursor changes", "Thermal ALD on Rh(111) from Rh(C2H4)2Cp, in which the co-reactant changes", "Thermal ALD from Rh(C2H4)2Cp and O2 and then H2, in which the film or its face changes"], "conditions": "Rh(C2H4)2Cp at 10 Pa for 2 s, then O2 at 100 Pa for 10 s, then H2 at 100 Pa for 10 s, each followed by 5 s in vacuum.", "method": {"slab": "The slab was cut from the crystal at rev-vdW-DF2's lattice (a = 3.811 Å), and is 6.6 Å thick, with its lowest 50% of atoms held.", "dft": "Plane-wave PAW DFT in our DFT code. Each adsorbed fragment and each step was calculated alone on a slab about 11 to 14 Å wide. Learned potentials proposed poses and paths, and rev-vdW-DF2 gave the structures and the adsorbates' harmonic vibrations. r²SCAN+rVV10, optB88-vdW and RPBE are single points on those. optB88-vdW is close kin to rev-vdW-DF2, so their agreement shows little. RPBE has no dispersion, and can leave a molecule unbound on those structures, which acts as a false barrier to its landing, so its kinetics means little for bulky precursors.", "network": "The steps were listed by rule: the loss of each ligand, the scissions of small fragments, chosen transfers of H and of ligands, and the ways to volatile products. A step outside that list may be faster. A metal complex or silane that any of our cycles doses is taken only in the pose in which it lands, even where a step makes it on the face. Some have a form that is lower by 0.2 to about 2 eV, so such a step can be far too slow. A larger ligand breaks down only by the one or two routes that a rough search with the learned potential PET-MAD found easiest, and takes H in one order. That choice matters: for one Ru precursor, adding other cycles' carbon fragments cut the growth 7 to 600 times, and the precursor's own deposition thousands of times.", "rates": "Harmonic transition-state theory, on the adsorbates' own modes less a saddle's lowest, with those under 50 cm⁻¹ raised to that, and ideal gases with their full entropy. There's no tunnelling, and equivalent paths count once. Diffusion and a molecule's landing in its adsorbed state are assumed to have no barrier. An atom joins or leaves a solid, with no barrier, as a bare adatom. On a flat face a lone one usually lies well above the solid, so the last ligand may leave more easily at a real step or island. A metal atom can also do so with one of the face's O, as at a kink, and in a further run with one halogen. Either can give etching, which may or may not be real. Where DFT's layers of a compound film's own elements, or of Al or Zn, gather into islands, atoms also pass straight between those and the solids, which can speed etching as well as growth, though a step's values are a lone adatom's. Other atoms first have to leave theirs.", "simulation": "Our own mean-field rate equations, with 15 sites a nm² and nothing fitted to measurements, ran from the clean face for up to 100 cycles. Residues can go on building up for thousands, so even a growth that isn't marked as still changing may later fall, or stop. By-products never return, one with a metal, Si or B but no C or H leaves no faster than its vapour pressure in that functional allows (where it isn't also a reactant, and the calculated solids and 100 Pa of O2 can make it up; RPBE's is often many powers of ten above the others', and can give false etching), and the face keeps its structure. In a cycle, residues stay on top and block the face, and a solid that their chemical potentials favour is only noted. The precursor was also run by itself, on the steps that all its cycles on this face share, and once more with its metal's carbides, nitrides, oxides and phosphides free to grow and one atomic layer of the film within reach. Any carbon of its own can also become graphite, with no barrier, in a third such run, and in no other. In those three its own O, and its N except on a nitride, are crowded as its other fragments are. No other solid has a surface of its own, so the model can miss the growth of an oxide that ends a real window. The cycles ended sooner only where they repeated exactly, or were very slow to integrate. Any others are marked as still changing if their deposit varied by over 5% plus 0.005 atoms a nm² in the last 30, unless they swing. A swing's mean can depend on the time steps. Bare foreign adatoms that are under 1e-20 a site name no solid, unless the face also holds islands of them, or bare carbon chains.", "crowding": "A fragment's binding weakens as in DFT's layers of it, or of one with the same two or more atoms other than H, and steeply beyond the densest, which a small cell can make too sharp for a large ligand. Any other, and NH3, is raised by the layer's spreading pressure times its van der Waals footprint, and if it's volatile by at most its binding. Any attraction in DFT's layers is left out, unless single atoms gather into islands. A gas with a calculated vapour pressure counts as volatile above 1e-4 Pa, a sharp switch that can itself start or stop the growth. Only this cycle's own layers lend their curves, so another cycle on this face may crowd the same fragment differently. A molecule that may lie on top of the layer takes almost no room, so one that evaporates slowly can pile up past a layer. A metal complex's saddle is raised as its reactants are, and any other by the mean of its two sides. There are no hydrogen bonds between unlike species, so NH3 and H2O are hindered too much. In 5678 of our rev-vdW-DF2 calculations of a fragment or a saddle in a layer of another, made after this rule was chosen, the mean rise was 0.52 eV, and 0.80 eV by this rule, whose mean error was 0.50 eV (77% of the rises' mean size). 40% of those layers were of O, CO, Cl or F, and 75% on pure metals. A full layer can jam, since a step's products need their whole size in it, which can give a false lack of growth. Growth can be very sensitive to those sizes: making one residue 7% smaller cut one cycle's a hundredfold, and giving fragments that differ only in H their own sizes, in place of one, moved some onsets by over 200 K, in several functionals alike. The model also assumes that H crowds only H, that bare metal atoms crowd only each other, that a co-reactant's own O, N, halogen, Si, B, Al or Zn species crowd only each other (but for O beside a halide or oxide precursor), and that all the rest crowd each other. In DFT's layers those groups do crowd each other. The assumption stands in for a real layer's defects and for reactions on top of it, so the groups' amounts can add up to more than a real face holds. One further run has a single group. Where a layer was calculated in two cells, and its lone fragment binds more strongly in the wider one than in the narrower, that gain is left out, as is any smaller repulsion."}, "checks_against_measurements": ["This model missed our pass mark against published processes (70% of each outcome right, and temperatures within 50 K, better than guessing their median and 75% in order). So did an earlier version, whose cases guided its changes. It ran at its own doses, on flat faces, and is fitted to no case, but wasn't built blind to any. Growth counted, self-limited or not, at any temperature that the paper tried, unless one foreign solid stayed favoured. The figures are rev-vdW-DF2's. Its new cases are too few for a pass. Of 6 processes that grew the metal, it grew it in 3, but all of those are just old cases with one more dose. In 6 that grew an oxide or a nitride, it grew no metal, but nothing else either. For 7 precursors, its temperatures of decomposition were a mean 219 K from the published ones (42% of the absolute temperature; +162 K with its sign), or 120 K (23%; +40 K) if their carbon can become graphite, against 85 K for guessing their median. Many of the published ones are only upper bounds, and one is disputed. On the old cases, which are no test of the changes, it grew the metal in 19 of the 24 that did (RPBE in 4, and rev-vdW-DF2 in 2 if every adsorbate crowds every other), and wrongly in 3 of the 11 that didn't. It was off by 78 K (16%; +58 K) in 18 lowest reported temperatures of growth, against 47 K for guessing, and by 267 K (50%; +255 K) in 8 of decomposition, or 126 K (24%; +37 K) with graphite, against 86 K. Temperatures outside 50 to 650 °C count as those ends, and without graphite 9 of the 15 precursors didn't decompose below 650 °C. Most of the processes that grew the metal burn the ligands of Ru, Rh or Ir, and none confirms the model's growth from a chloride, or of a silicide or an aluminide.", "Against the tabulated enthalpies of 26 whole reactions of 12 precursors (halides, carbonyls and RuO₄), for each molecule of precursor, the mean absolute error was 1.57 eV (47% of the mean size) in rev-vdW-DF2, 1.59 (47%) in r²SCAN+rVV10, 1.94 (57%) in optB88-vdW and 1.76 (52%) in RPBE. Every one was too far uphill in every method, so the methods' spread doesn't show this error. VASP repeated three of them in all but RPBE, and was a further 0.05 to 0.36 eV uphill (2% to 13% of the error). In rev-vdW-DF2, 93 differences between them of over 0.3 eV (5.1 on average) were 15% off, and 95% had the right sign. So rev-vdW-DF2 missed our pass mark (0.5 eV and 15%). For 3 that burn two precursors' ligands, the mean absolute error was 5.53 eV (8.9% of the mean size) in rev-vdW-DF2, 4.46 (7.1%) in r²SCAN+rVV10, 5.67 (9.1%) in optB88-vdW and 4.88 (7.8%) in RPBE. So rev-vdW-DF2 missed our pass mark (the same).", "Against 15 barriers of small molecules on Ru, Rh, Ir and NiAl, derived from measurements (three are those of functionals that match molecular beams, one of them RPBE), the mean absolute error was 0.41 eV (46% of the mean size) in rev-vdW-DF2, 0.50 (55%) in r²SCAN+rVV10, 0.35 (39%) in optB88-vdW and 0.16 (18%) in RPBE. On average rev-vdW-DF2 put the 7 from the gas 0.56 eV (77%) too low, the 5 splittings on the surface 0.29 eV (31%) too low and the 3 recombinations 0.28 eV (22%) too high. In rev-vdW-DF2, 29 differences between them of over 0.2 eV (0.87 on average) were 58% off, and 86% had the right sign. So rev-vdW-DF2 missed our pass mark (0.2 eV and 25%, with differences under 50% off and 85% right in sign). RPBE met it. Trends between faces are barely tested. No measured case had a halogen, a precursor or a large ligand, or was on Mo or a silicide.", "Against 9 binding energies of H, O and small molecules on Ru, Rh and Ir, derived from measurements, the mean absolute error was 0.33 eV (29% of the mean size) in rev-vdW-DF2, 0.49 (43%) in r²SCAN+rVV10, 0.33 (29%) in optB88-vdW and 0.29 (25%) in RPBE. In rev-vdW-DF2, all of them were too strong. RPBE's error is mostly that of NH₃ and two alkanes, which it binds too weakly or not at all. In rev-vdW-DF2, 7 differences between them of over 0.2 eV (0.61 on average) were 25% off, and 100% had the right sign. So rev-vdW-DF2 missed our pass mark (0.2 eV and 25%, with differences under 50% off and 85% right in sign). Trends between faces are barely tested. No measured case had a halogen, a precursor or a large ligand, or was on Mo or a compound."], "this_network": {"fragments": 79, "steps": {"with a saddle": 137, "with an estimated top": 5, "left out for want of a value": 1}, "layers": 13, "left_out": ["CH2* + O* → CH* + OH*"]}, "how_steps_are_given": "Each functional's list is the reaction energy and the barrier (electronic, in eV), and log10 of the rate constant per second at 200, 300 and 400 °C. All are for the bare face, and count from reactants that lie apart, so crowding changes them. A rate is the constant times each reactant's coverage, and a landing's is for one site at its dose's pressure. The bonds and the prefactor are rev-vdW-DF2's, and the prefactor goes with the electronic barrier at 300 °C. The lists of fastest steps rank only scissions, chosen transfers and desorption, and not additions or most other reverse steps, which may be faster.", "cycle": {"simulation": "rev-vdW-DF2's at 250 °C", "outcome": "self-limited growth", "its last cycle's balance for each Rh atom, to two figures, without traces but with side reactions, which an endless supply of gas can make huge": "Rh(C2H4)2Cp(g) + 2.8 H2(g) + 12 O2(g) → Rh(s) + 0.67 C2H4(g) + 7.7 CO2(g) + 8 H2O(g)", "route": "One closed route along that cycle's net flows, for one unit of Rh. Others run beside it, so its net reaction needn't be the balance. On balance this route takes up no H2.", "net": {"reaction": "Rh(C2H4)2Cp(g) + 49/4 O2(g) → Rh(s) + 9 CO2(g) + 13/2 H2O(g)", "electronic energy, and free energy at 200, 300 and 400 °C with each gas at 1 bar, in eV": {"rev-vdW-DF2": [-51.97, -52.8, -53.05, -53.3], "r²SCAN+rVV10": [-51.45, -52.29, -52.54, -52.79], "optB88-vdW": [-51.94, -52.78, -53.03, -53.28], "RPBE": [-51.02, -51.86, -52.11, -52.36]}, "agreement": "The functionals agree on the sign at 300 °C, where they differ by up to 0.94 eV, or 2% of its mean size.", "by_other_methods": {"about": "Enthalpy at 298 K, partly from measurement. The gases and the solid's free atoms are in each method, in Gaussians, with rev-vdW-DF2's vibrations. The atoms condense by their elements' measured enthalpies of sublimation (CRC Handbook, 2000), and a compound forms from its elements in rev-vdW-DF2. It has no spin–orbit coupling, whose lowering of a heavy atom would put deposition further downhill. No rate or simulation uses it. Against the tabulated enthalpies of 12 reductions of gaseous halides and oxides by H₂, the mean absolute error was 0.46 eV (20% of the mean size) in ωB97M-V, 0.55 (23%) in ωB97M(2) and 0.35 (15%) in CCSD(T). So ωB97M-V missed our pass mark (0.5 eV and 15%). On the 26 reactions by which the slabs' methods were checked, the mean absolute error was 0.72 eV (21% of the mean size) in ωB97M-V, 0.85 (25%) in ωB97M(2) and 0.32 (9.4%) in CCSD(T). On the 3 that burn ligands, the mean absolute error was 1.68 eV (2.7% of the mean size) in ωB97M-V, 1.68 (2.7%) in ωB97M(2) and 0.32 (2.1%) in CCSD(T) (on the 1 that gave a value). No scored case had Rh or Ir.", "enthalpy_at_25_°C_eV": {"CCSD(T)": -55.03, "ωB97M-V": -54.5, "ωB97M(2)": -54.1}}}, "doses": [{"dose": "Rh(C2H4)2Cp", "sum": "Rh(C2H4)2Cp(g) → Rh(s) + CCHCHCHC* + CCHCHC* + 4 H2(g)", "steps": [{"step": "Rh(C2H4)2Cp(g) → Rh(C2H4)2(Cp)*", "rev-vdW-DF2": [-1.41, 0.0, 3.7, 3.7, 3.7], "r²SCAN+rVV10": [-1.77, 0.0, 3.7, 3.7, 3.7], "optB88-vdW": [-1.38, 0.0, 3.7, 3.7, 3.7], "RPBE": [0.27, 0.27, -3.8, -3.2, -2.7]}, {"step": "Rh(C2H4)2(Cp)* → Rh(C2H4)2* + (Cp)*", "note": "Its top isn't a converged saddle, but is held where a learned potential's was.", "rev-vdW-DF2": [-1.89, 0.54, 8.0, 8.9, 9.6], "r²SCAN+rVV10": [-2.1, 0.61, 7.2, 8.3, 9.0], "optB88-vdW": [-1.87, 0.51, 8.3, 9.2, 9.8], "RPBE": [-1.26, 0.46, 8.8, 9.6, 10.2], "log10_prefactor": 13.7}, {"step": "Rh(C2H4)2* → Rh(C2H4)* + C2H4*", "rev-vdW-DF2": [-0.11, 0.09, 11.3, 11.4, 11.5], "r²SCAN+rVV10": [-0.08, 0.11, 11.2, 11.4, 11.5], "optB88-vdW": [-0.11, 0.11, 11.2, 11.3, 11.4], "RPBE": [-0.23, 0.16, 10.7, 10.9, 11.1], "bonds_at_the_saddle": "Rh–C 2.60 Å", "log10_prefactor": 12.3}, {"step": "(Cp)* → CHCHCHCHCH*", "rev-vdW-DF2": [0.36, 1.14, 1.6, 3.6, 5.0], "r²SCAN+rVV10": [0.31, 1.17, 1.3, 3.3, 4.8], "optB88-vdW": [0.44, 1.2, 0.9, 3.0, 4.5], "RPBE": [0.47, 1.23, 0.6, 2.8, 4.3], "bonds_at_the_saddle": "C–C 1.99 Å", "log10_prefactor": 13.6}, {"step": "CHCHCHCHCH* → CHCHCHCHC* + H*", "rev-vdW-DF2": [-0.25, 0.33, 10.6, 11.1, 11.4], "r²SCAN+rVV10": [-0.31, 0.31, 10.8, 11.2, 11.5], "optB88-vdW": [-0.2, 0.38, 10.0, 10.6, 11.0], "RPBE": [-0.22, 0.37, 10.2, 10.7, 11.1], "bonds_at_the_saddle": "C–H 1.57 Å", "log10_prefactor": 13.9}, {"step": "CHCHCHCHC* → CCHCHCHC* + H*", "rev-vdW-DF2": [-0.23, 0.39, 10.6, 11.1, 11.6], "r²SCAN+rVV10": [-0.3, 0.35, 11.0, 11.5, 11.9], "optB88-vdW": [-0.21, 0.42, 10.2, 10.8, 11.3], "RPBE": [-0.27, 0.37, 10.8, 11.3, 11.7], "bonds_at_the_saddle": "C–H 1.50 Å", "log10_prefactor": 14.5}, {"step": "Rh(C2H4)* → Rh* + C2H4*", "rev-vdW-DF2": [0.35, 0.52, 6.8, 7.7, 8.4], "r²SCAN+rVV10": [0.32, 0.46, 7.4, 8.2, 8.8], "optB88-vdW": [0.35, 0.52, 6.7, 7.7, 8.3], "RPBE": [0.61, 0.83, 3.4, 4.9, 6.0], "bonds_at_the_saddle": "Rh–C 2.78 Å", "log10_prefactor": 12.3}, {"step": "C2H4* → CH2CH* + H*", "times": "2", "rev-vdW-DF2": [-0.07, 0.45, 9.0, 9.5, 9.9], "r²SCAN+rVV10": [-0.17, 0.44, 9.0, 9.6, 10.0], "optB88-vdW": [0.08, 0.56, 7.8, 8.6, 9.1], "RPBE": [0.13, 0.62, 7.2, 8.1, 8.7], "bonds_at_the_saddle": "C–H 1.61 Å", "log10_prefactor": 13.5}, {"step": "CH2CH* → C2H2* + H*", "times": "2", "rev-vdW-DF2": [-0.42, 0.22, 11.4, 11.7, 11.9], "r²SCAN+rVV10": [-0.46, 0.21, 11.4, 11.7, 11.9], "optB88-vdW": [-0.37, 0.27, 10.8, 11.2, 11.5], "RPBE": [-0.35, 0.28, 10.8, 11.1, 11.4], "bonds_at_the_saddle": "C–H 1.50 Å", "log10_prefactor": 13.6}, {"step": "C2H2* → 2 CH*", "rev-vdW-DF2": [-0.46, 0.68, 6.0, 7.1, 8.0], "r²SCAN+rVV10": [-0.57, 0.65, 6.3, 7.4, 8.2], "optB88-vdW": [-0.4, 0.73, 5.4, 6.7, 7.6], "RPBE": [-0.4, 0.72, 5.5, 6.8, 7.7], "bonds_at_the_saddle": "C–C 2.31 Å", "log10_prefactor": 13.1}, {"step": "C2H2* → CHC* + H*", "rev-vdW-DF2": [0.27, 0.97, 4.6, 6.2, 7.3], "r²SCAN+rVV10": [0.17, 0.93, 5.1, 6.6, 7.7], "optB88-vdW": [0.4, 1.09, 3.3, 5.1, 6.4], "RPBE": [0.39, 1.09, 3.3, 5.1, 6.4], "bonds_at_the_saddle": "C–H 1.61 Å", "log10_prefactor": 14.7}, {"step": "CHC* + CH* → CHCHC*", "rev-vdW-DF2": [0.07, 1.21, 0.1, 2.3, 3.9], "r²SCAN+rVV10": [0.16, 1.35, -1.4, 1.2, 2.9], "optB88-vdW": [0.0, 1.17, 0.5, 2.7, 4.2], "RPBE": [0.01, 1.19, 0.3, 2.5, 4.1], "bonds_at_the_saddle": "C–C 2.00 Å", "log10_prefactor": 13.0}, {"step": "CHCHC* + CH* → CHCHCHC*", "rev-vdW-DF2": [0.0, 0.92, 3.0, 4.7, 5.9], "r²SCAN+rVV10": [0.09, 1.05, 1.6, 3.6, 5.0], "optB88-vdW": [0.0, 0.94, 2.7, 4.5, 5.7], "RPBE": [0.01, 0.95, 2.7, 4.5, 5.7], "bonds_at_the_saddle": "C–C 1.94 Å", "log10_prefactor": 12.8}, {"step": "CHCHCHC* → CCHCHC* + H*", "rev-vdW-DF2": [-0.25, 0.33, 10.8, 11.2, 11.5], "r²SCAN+rVV10": [-0.31, 0.3, 11.0, 11.4, 11.7], "optB88-vdW": [-0.21, 0.38, 10.2, 10.7, 11.1], "RPBE": [-0.23, 0.36, 10.4, 10.9, 11.3], "bonds_at_the_saddle": "C–H 1.57 Å", "log10_prefactor": 14.1}, {"step": "2 H* → H2*, with no saddle by assumption", "times": "4", "note": "Many starts of H2* fell apart as they relaxed on the learned potential PET-MAD, so the simulation lets it split and rejoin with no saddle, beside any path that has one. DFT didn't test that.", "reaction_energy_eV": {"rev-vdW-DF2": 0.57, "r²SCAN+rVV10": 0.62, "optB88-vdW": 0.53, "RPBE": 0.53}}, {"step": "H2* → H2(g)", "times": "4", "rev-vdW-DF2": [0.47, 0.47, 9.4, 10.2, 10.7], "r²SCAN+rVV10": [0.65, 0.65, 7.4, 8.6, 9.3], "optB88-vdW": [0.39, 0.39, 10.3, 10.9, 11.3], "RPBE": [0.22, 0.22, 12.0, 12.3, 12.6], "log10_prefactor": 14.3}, {"step": "Rh* → Rh(s)", "reaction_energy_eV": {"rev-vdW-DF2": -1.55, "r²SCAN+rVV10": -1.62, "optB88-vdW": -1.47, "RPBE": -1.36}}]}, {"dose": "O2", "sum": "CCHCHCHC* + CCHCHC* + 49/4 O2(g) → 9 CO2(g) + 5/2 H2O(g) + 4 O*", "steps": [{"step": "O2(g) → O2*", "times": "49/4", "rev-vdW-DF2": [-1.7, 0.0, 5.2, 5.1, 5.1], "r²SCAN+rVV10": [-1.71, 0.0, 5.2, 5.1, 5.1], "optB88-vdW": [-1.73, 0.0, 5.2, 5.1, 5.1], "RPBE": [-0.92, 0.0, 5.2, 5.1, 5.1]}, {"step": "O2* → 2 O*", "times": "49/4", "rev-vdW-DF2": [-2.72, 0.09, 12.3, 12.4, 12.5], "r²SCAN+rVV10": [-2.93, 0.15, 11.6, 11.9, 12.0], "optB88-vdW": [-2.72, 0.08, 12.4, 12.5, 12.6], "RPBE": [-2.58, 0.11, 12.0, 12.2, 12.3], "bonds_at_the_saddle": "O–O 1.65 Å", "log10_prefactor": 13.2}, {"step": "CCHCHCHC* + O* → CCHCHCHCO*", "rev-vdW-DF2": [0.28, 1.66, -4.6, -1.5, 0.6], "r²SCAN+rVV10": [0.32, 1.81, -6.2, -2.8, -0.5], "optB88-vdW": [0.32, 1.68, -4.8, -1.7, 0.5], "RPBE": [0.29, 1.7, -5.0, -1.9, 0.4], "bonds_at_the_saddle": "C–O 1.89 Å", "log10_prefactor": 13.1}, {"step": "CCHCHCHCO* → CHCHCHC* + CO*", "rev-vdW-DF2": [-0.66, 0.7, 6.7, 8.0, 8.8], "r²SCAN+rVV10": [-0.68, 0.77, 6.0, 7.3, 8.3], "optB88-vdW": [-0.6, 0.71, 6.6, 7.9, 8.8], "RPBE": [-0.77, 0.53, 8.6, 9.5, 10.1], "bonds_at_the_saddle": "C–C 1.82 Å", "log10_prefactor": 14.1}, {"step": "CHCHCHC* → CCHCHC* + H*", "values": "as above"}, {"step": "CCHCHC* + O* → CCHCHCO*", "times": "2", "rev-vdW-DF2": [0.0, 1.73, -4.7, -1.5, 0.8], "r²SCAN+rVV10": [0.07, 1.94, -6.9, -3.3, -0.8], "optB88-vdW": [-0.02, 1.65, -3.8, -0.8, 1.4], "RPBE": [-0.1, 1.61, -3.4, -0.4, 1.7], "bonds_at_the_saddle": "C–O 1.89 Å", "log10_prefactor": 13.8}, {"step": "CCHCHCO* → CHCHC* + CO*", "times": "2", "rev-vdW-DF2": [-0.43, 0.87, 4.9, 6.5, 7.6], "r²SCAN+rVV10": [-0.47, 0.92, 4.3, 6.0, 7.2], "optB88-vdW": [-0.42, 0.87, 4.9, 6.5, 7.6], "RPBE": [-0.56, 0.68, 6.9, 8.1, 9.0], "bonds_at_the_saddle": "C–C 1.80 Å", "log10_prefactor": 14.1}, {"step": "CHCHC* → CCHC* + H*", "times": "2", "rev-vdW-DF2": [0.23, 0.75, 6.4, 7.6, 8.4], "r²SCAN+rVV10": [0.19, 0.75, 6.4, 7.6, 8.4], "optB88-vdW": [0.32, 0.84, 5.5, 6.8, 7.8], "RPBE": [0.29, 0.81, 5.8, 7.1, 8.0], "bonds_at_the_saddle": "C–H 1.63 Å", "log10_prefactor": 14.2}, {"step": "CCHC* → CHC* + C*", "times": "2", "rev-vdW-DF2": [-0.02, 1.13, 2.1, 4.2, 5.6], "r²SCAN+rVV10": [-0.18, 1.13, 2.2, 4.2, 5.6], "optB88-vdW": [0.04, 1.13, 2.2, 4.2, 5.6], "RPBE": [0.07, 1.18, 1.6, 3.7, 5.2], "bonds_at_the_saddle": "C–C 2.15 Å", "log10_prefactor": 14.1}, {"step": "CHC* → CH* + C*", "times": "2", "rev-vdW-DF2": [-0.45, 0.87, 3.6, 5.2, 6.3], "r²SCAN+rVV10": [-0.57, 0.85, 3.9, 5.4, 6.5], "optB88-vdW": [-0.45, 0.86, 3.7, 5.2, 6.3], "RPBE": [-0.42, 0.87, 3.6, 5.1, 6.3], "bonds_at_the_saddle": "C–C 2.29 Å", "log10_prefactor": 12.8}, {"step": "CH* + O* → HCO*", "times": "2", "rev-vdW-DF2": [0.4, 1.68, -4.6, -1.5, 0.7], "r²SCAN+rVV10": [0.52, 1.84, -6.3, -2.9, -0.4], "optB88-vdW": [0.36, 1.69, -4.6, -1.5, 0.7], "RPBE": [0.28, 1.66, -4.4, -1.3, 0.9], "bonds_at_the_saddle": "C–O 1.81 Å", "log10_prefactor": 13.3}, {"step": "HCO* → CO* + H*", "times": "2", "rev-vdW-DF2": [-1.08, 0.34, 10.3, 10.8, 11.2], "r²SCAN+rVV10": [-1.15, 0.31, 10.7, 11.2, 11.5], "optB88-vdW": [-1.01, 0.39, 9.8, 10.4, 10.9], "RPBE": [-1.15, 0.35, 10.2, 10.8, 11.2], "bonds_at_the_saddle": "C–H 1.19 Å", "log10_prefactor": 13.9}, {"step": "C* + O* → CO*", "times": "4", "rev-vdW-DF2": [-0.96, 1.84, -6.1, -2.7, -0.3], "r²SCAN+rVV10": [-0.79, 2.03, -8.2, -4.4, -1.8], "optB88-vdW": [-1.0, 1.84, -6.1, -2.7, -0.3], "RPBE": [-1.24, 1.8, -5.7, -2.4, 0.0], "bonds_at_the_saddle": "C–O 1.86 Å", "log10_prefactor": 13.5}, {"step": "CO* + O* → CO2*", "times": "9", "rev-vdW-DF2": [0.95, 1.43, -2.1, 0.6, 2.5], "r²SCAN+rVV10": [1.12, 1.54, -3.2, -0.3, 1.7], "optB88-vdW": [0.86, 1.39, -1.6, 1.0, 2.9], "RPBE": [0.38, 1.36, -1.2, 1.3, 3.1], "bonds_at_the_saddle": "O–C 1.78 Å", "log10_prefactor": 13.2}, {"step": "CO2* → CO2(g)", "times": "9", "rev-vdW-DF2": [0.17, 0.17, 12.3, 12.4, 12.5], "r²SCAN+rVV10": [0.27, 0.27, 11.3, 11.6, 11.8], "optB88-vdW": [0.23, 0.23, 11.7, 11.9, 12.1], "RPBE": [-0.11, 0.0, 13.0, 13.1, 13.1], "log10_prefactor": 14.0}, {"step": "H* + O* → OH*", "times": "5", "rev-vdW-DF2": [0.29, 1.29, 0.6, 2.9, 4.5], "r²SCAN+rVV10": [0.29, 1.4, -0.6, 1.9, 3.7], "optB88-vdW": [0.25, 1.3, 0.4, 2.8, 4.4], "RPBE": [0.3, 1.27, 0.8, 3.1, 4.7], "bonds_at_the_saddle": "O–H 1.36 Å", "log10_prefactor": 14.2}, {"step": "2 OH* → H2O* + O*", "times": "5/2", "rev-vdW-DF2": [-0.26, 0.11, 12.1, 12.2, 12.2], "r²SCAN+rVV10": [-0.11, 0.26, 10.5, 10.9, 11.1], "optB88-vdW": [-0.26, 0.11, 12.1, 12.2, 12.2], "RPBE": [-0.53, 0.0, 13.0, 13.1, 13.1], "bonds_at_the_saddle": "O–H 1.32 Å, H–O 1.14 Å", "log10_prefactor": 13.2}, {"step": "H2O* → H2O(g)", "times": "5/2", "rev-vdW-DF2": [0.5, 0.5, 10.1, 10.8, 11.3], "r²SCAN+rVV10": [0.64, 0.64, 8.6, 9.6, 10.2], "optB88-vdW": [0.51, 0.51, 10.0, 10.7, 11.2], "RPBE": [0.08, 0.08, 13.0, 13.1, 13.1], "log10_prefactor": 15.2}]}, {"dose": "H2", "sum": "4 H2(g) + 4 O* → 4 H2O(g)", "steps": [{"step": "H2(g) → H2*", "times": "4", "rev-vdW-DF2": [-0.47, 0.0, 5.8, 5.7, 5.7], "r²SCAN+rVV10": [-0.65, 0.0, 5.8, 5.7, 5.7], "optB88-vdW": [-0.39, 0.0, 5.8, 5.7, 5.7], "RPBE": [-0.22, 0.0, 5.8, 5.7, 5.7]}, {"step": "H2* → 2 H*", "times": "4", "rev-vdW-DF2": [-0.57, 0.02, 13.0, 13.1, 13.1], "r²SCAN+rVV10": [-0.62, 0.01, 13.0, 13.1, 13.1], "optB88-vdW": [-0.53, 0.04, 13.0, 13.1, 13.1], "RPBE": [-0.53, 0.03, 13.0, 13.1, 13.1], "bonds_at_the_saddle": "H–H 1.17 Å", "log10_prefactor": 13.3}, {"step": "H* + O* → OH*", "times": "8", "values": "as above"}, {"step": "2 OH* → H2O* + O*", "times": "4", "values": "as above"}, {"step": "H2O* → H2O(g)", "times": "4", "values": "as above"}]}]}, "competing_reactions": {"fastest_steps_of_each_reactant_and_ligand": {"Rh(C2H4)2(Cp)*": [{"step": "Rh(C2H4)2(Cp)* + O* → Rh(C2H4)2* + cyclo[CH(O)CHCHCHCH]*", "note": "Its top isn't a converged saddle, but is held where a learned potential's was.", "rev-vdW-DF2": [-0.9, 0.63, 8.4, 9.2, 9.8], "r²SCAN+rVV10": [-1.0, 0.47, 10.1, 10.6, 11.0], "optB88-vdW": [-0.9, 0.81, 6.4, 7.6, 8.4], "RPBE": [-0.31, 1.56, -1.5, 1.0, 2.8], "log10_prefactor": 14.7}, {"step": "Rh(C2H4)2(Cp)* → Rh(C2H4)2* + (Cp)*", "values": "as above"}, {"step": "Rh(C2H4)2(Cp)* → Rh(cyclo[CCHCHCHCH])(C2H4)2* + H*", "rev-vdW-DF2": [-1.73, 0.59, 7.9, 8.8, 9.4], "r²SCAN+rVV10": [-1.95, 0.61, 7.6, 8.6, 9.3], "optB88-vdW": [-1.64, 0.6, 7.7, 8.7, 9.3], "RPBE": [-0.91, 0.58, 8.0, 8.9, 9.5], "bonds_at_the_saddle": "C–H 1.56 Å", "log10_prefactor": 13.9}, {"step": "Rh(C2H4)2(Cp)* → Rh(C2H4)2Cp(g)", "rev-vdW-DF2": [1.41, 1.41, 2.7, 5.2, 6.9], "r²SCAN+rVV10": [1.77, 1.77, -1.2, 2.0, 4.2], "optB88-vdW": [1.38, 1.38, 3.0, 5.5, 7.2], "RPBE": [-0.27, 0.0, 13.0, 13.1, 13.1], "log10_prefactor": 17.6}], "O2*": [{"step": "O2* → 2 O*", "values": "as above"}, {"step": "O2* → O2(g)", "rev-vdW-DF2": [1.7, 1.7, -1.0, 2.1, 4.2], "r²SCAN+rVV10": [1.71, 1.71, -1.1, 2.0, 4.1], "optB88-vdW": [1.73, 1.73, -1.3, 1.8, 3.9], "RPBE": [0.92, 0.92, 7.3, 8.9, 10.0], "log10_prefactor": 17.0}], "H2*": [{"step": "H2* → 2 H*", "values": "as above"}, {"step": "H2* → H2(g)", "values": "as above"}], "C2H4*": [{"step": "C2H4* → CH2CH* + H*", "values": "as above"}, {"step": "C2H4* → C2H4(g)", "rev-vdW-DF2": [1.26, 1.26, 3.3, 5.4, 6.9], "r²SCAN+rVV10": [1.49, 1.49, 0.7, 3.3, 5.1], "optB88-vdW": [1.23, 1.23, 3.6, 5.7, 7.2], "RPBE": [0.51, 0.51, 11.2, 12.0, 12.5], "log10_prefactor": 16.5}, {"step": "C2H4* → 2 CH2*", "rev-vdW-DF2": [0.23, 1.23, 0.4, 2.6, 4.1], "r²SCAN+rVV10": [0.11, 1.25, 0.2, 2.4, 3.9], "optB88-vdW": [0.42, 1.32, -0.6, 1.7, 3.4], "RPBE": [0.47, 1.39, -1.3, 1.1, 2.8], "bonds_at_the_saddle": "C–C 1.97 Å", "log10_prefactor": 13.4}], "(Cp)*": [{"step": "(Cp)* → cyclo[CCHCHCHCH]* + H*", "rev-vdW-DF2": [0.69, 1.13, 2.8, 4.7, 6.0], "r²SCAN+rVV10": [0.66, 1.16, 2.6, 4.5, 5.9], "optB88-vdW": [0.74, 1.19, 2.3, 4.2, 5.6], "RPBE": [0.74, 1.19, 2.3, 4.2, 5.6], "bonds_at_the_saddle": "C–H 1.71 Å", "log10_prefactor": 14.7}, {"step": "(Cp)* → CHCHCHCHCH*", "values": "as above"}, {"step": "(Cp)* + O* → cyclo[CCHCHCHCH]* + OH*", "rev-vdW-DF2": [0.98, 1.73, -3.6, -0.7, 1.5], "r²SCAN+rVV10": [0.95, 1.82, -4.6, -1.4, 0.8], "optB88-vdW": [1.0, 1.76, -4.0, -0.9, 1.2], "RPBE": [1.04, 1.77, -4.0, -1.0, 1.2], "bonds_at_the_saddle": "C–H 1.57 Å, H–O 1.13 Å", "log10_prefactor": 14.6}]}, "the_precursor_alone": {"about": "One dose and purge of the precursor on the clean face at 400 °C, in rev-vdW-DF2's simulation.", "gases_given_off_less_taken_up_per_nm2": {"H2(g)": 6.1, "C2H4(g)": 2.4, "Rh(C2H4)2Cp(g)": -2.3}, "left_on_each_nm2": {"CCHCHC*": 3.1, "CCHCHCHC*": 0.63, "C*": 0.25}, "one_of_its_routes": "Rh(C2H4)2Cp(g) → Rh(s) + CCHCHCHC* + 2 C2H4(g) + H2(g)", "steps": [{"step": "Rh(C2H4)2Cp(g) → Rh(C2H4)2(Cp)*", "values": "as above"}, {"step": "Rh(C2H4)2(Cp)* → Rh(cyclo[CCHCHCHCH])(C2H4)2* + H*", "values": "as above"}, {"step": "Rh(cyclo[CCHCHCHCH])(C2H4)2* → Rh(C2H4)2* + cyclo[CCHCHCHCH]*", "rev-vdW-DF2": [0.53, 0.53, 7.2, 8.2, 8.9], "r²SCAN+rVV10": [0.51, 0.61, 6.2, 7.4, 8.2], "optB88-vdW": [0.51, 0.51, 7.9, 8.8, 9.4], "RPBE": [0.4, 0.4, 8.7, 9.5, 10.0], "bonds_at_the_saddle": "Rh–C 2.85 Å", "log10_prefactor": 12.9}, {"step": "Rh(C2H4)2* → Rh(C2H4)* + C2H4*", "values": "as above"}, {"step": "cyclo[CCHCHCHCH]* → CHCHCHCHC*", "rev-vdW-DF2": [-0.57, 0.85, 4.3, 5.8, 6.9], "r²SCAN+rVV10": [-0.67, 0.87, 4.1, 5.6, 6.7], "optB88-vdW": [-0.51, 0.9, 3.8, 5.4, 6.5], "RPBE": [-0.5, 0.89, 3.9, 5.4, 6.6], "bonds_at_the_saddle": "C–C 1.98 Å", "log10_prefactor": 13.3}, {"step": "CHCHCHCHC* → CCHCHCHC* + H*", "values": "as above"}, {"step": "Rh(C2H4)* → Rh* + C2H4*", "values": "as above"}, {"step": "C2H4* → C2H4(g)", "times": "2", "values": "as above"}, {"step": "2 H* → H2*, with no saddle by assumption", "values": "as above"}, {"step": "H2* → H2(g)", "values": "as above"}, {"step": "Rh* → Rh(s)", "values": "as above"}]}, "by_thermodynamics": {"about": "Each reactant's most favourable overall reaction by itself or with the film, whatever its rate, among the calculated solids and this network's gases, by rev-vdW-DF2's free energy at 300 °C.", "Rh(C2H4)2Cp": {"reaction": "Rh(C2H4)2Cp(g) → Rh(s) + 23/4 C(s) + 13/4 CH4(g)", "electronic energy, and free energy at 200, 300 and 400 °C with each gas at 1 bar, in eV": {"rev-vdW-DF2": [-4.73, -6.01, -6.25, -6.48], "r²SCAN+rVV10": [-4.85, -6.12, -6.36, -6.59], "optB88-vdW": [-4.82, -6.1, -6.34, -6.57], "RPBE": [-3.99, -5.27, -5.51, -5.74]}, "agreement": "The functionals agree on the sign at 300 °C, where they differ by up to 0.85 eV, or 14% of its mean size."}, "O2": {"reaction": "Rh(s) + O2(g) → RhO2(s)", "electronic energy, and free energy at 200, 300 and 400 °C with each gas at 1 bar, in eV": {"rev-vdW-DF2": [-2.83, -1.84, -1.65, -1.45], "r²SCAN+rVV10": [-3.03, -2.04, -1.85, -1.66], "optB88-vdW": [-3.05, -2.07, -1.87, -1.68], "RPBE": [-1.83, -0.85, -0.65, -0.46]}, "agreement": "The functionals agree on the sign at 300 °C, where they differ by up to 1.22 eV, or 81% of its mean size."}, "H2": "none"}, "decomposition_in_the_gas": {"method": "Single points in Gaussian bases in our DFT code, on PBE0-D3(BJ) structures, for the single steps that a search with the learned potential OrbMol-v2 found likeliest. Saddles have transition-state theory's rates, and bonds that break without one a ceiling, from rejoining at every collision. The rates are for 10 Pa of the vapour in 100 Pa of N2, and are forward ones alone, so less is lost where the products rejoin. Surfaces, chains and routes of several steps aren't counted, and can be far faster. Against 5 measured rates of silanes' and aluminium alkyls' eliminations at high pressure, the rates were off by a mean factor of 18.1 in ωB97M-V, 19.8 in PBE0-D3(BJ) and 86.0 in r²SCAN-D4. As free-energy barriers, in ωB97M-V, 8 differences between them of over 0.2 eV (0.68 on average) were 29% off, and 100% had the right sign. So ωB97M-V missed our pass mark (tenfold, with differences under 50% off and 85% right in sign). No transition metal's rate was checked, nor the slowing at low pressure. These rates aren't in the simulation.", "Rh(C2H4)2Cp": {"fastest_at_400_°C": "Rh(C2H4)2Cp → Rh(C2H4)Cp + C2H4", "log10 of a ceiling on the calculated channels' forward rate per second at 200, 300 and 400 °C": {"ωB97M-V": [0.8, 3.8, 5.6], "PBE0-D3(BJ)": [-0.7, 2.6, 4.8], "r²SCAN-D4": [-1.7, 1.7, 4.1], "ωB97M(2)": [-1.8, 1.7, 4.1], "CCSD(T)": [-0.9, 2.4, 4.7]}}, "O2": {"fastest_at_400_°C": "O2 → 2 O", "log10 of a ceiling on the calculated channels' forward rate per second at 200, 300 and 400 °C": {"ωB97M-V": [-48.3, -38.7, -32.0], "PBE0-D3(BJ)": [-49.1, -39.4, -32.5], "r²SCAN-D4": [-51.4, -41.2, -34.1], "ωB97M(2)": [-47.9, -38.4, -31.7], "CCSD(T)": [-45.8, -36.6, -30.2]}}, "H2": {"fastest_at_400_°C": "H2 → 2 H", "log10 of a ceiling on the calculated channels' forward rate per second at 200, 300 and 400 °C": {"ωB97M-V": [-39.8, -31.6, -25.8], "PBE0-D3(BJ)": [-38.0, -30.1, -24.5], "r²SCAN-D4": [-39.4, -31.3, -25.6], "ωB97M(2)": [-39.8, -31.6, -25.8], "CCSD(T)": [-40.2, -31.9, -26.1]}}}}, "simulated_growth": {"about": "Simulated every 25 °C. Growth is the metal's atoms a nm² in the last cycle, and counts from 0.15. It's unlimited, as in chemical vapour deposition, if it's over 30 or if a dose of the precursor by itself still deposits over a quarter as much after 200 to 1,900 s of it, on the shared steps, which lack any traps or routes that this cycle's add. That deposit may then still be changing, by tenfold or more. What one reactant deposits otherwise is named at about that share, and etching is a net loss of the metal. Such rates assume an endless supply of gas. Self-limited growth needn't be saturated, since the cycle may clear the residues that stop a reactant by itself. A window is where growth is self-limited, the metal's share of the deposit is within 9 at.% of the film's, the precursor doesn't go on depositing with its residues, and no foreign solid is named. One is named only if it's favoured at the end of every dose (in unlimited growth, of the precursor's), among the elements and the incomplete set of compounds, nearly all binary, that were calculated. The face also has to hold over one atom a nm² of each of its foreign elements, even if only in whole ligands, so a solid may be favoured within a window too. Of several, the one that gains most for each of its atoms is named, though another may be more stable. All four functionals put every checked deposition from a halide, a carbonyl or RuO4 too far uphill, by about half of its enthalpy's mean size, so a lack of growth, or etching, may be false even where they agree.", "doubt": "The precursor's carbon has no sink in the model's main runs, so any that stays shuts the face, and limits the growth by assumption. A lack of deposition by the precursor alone, or a window's upper end, is therefore no sign that it's stable. In the other limit, if its carbon can also become graphite with no barrier, which may be too easy, the precursor alone first goes on depositing at 350 °C in rev-vdW-DF2. Only bare C atoms and chains become graphite, so any other fragments can jam the face, and delay that by over 100 K. RhO2 leaves as fast as its vapour pressure in the model allows at 350 to 400 °C in RPBE. That rate is an upper bound, and the pressure can be several powers of ten off, so any etching, onset or end of growth there is unsure. Up to 400 °C the film is etched as RhO2 in only some functionals (375 to 400 °C in RPBE), so that may be their error. At 375 °C that gas's vapour pressure is about 1e-17 Pa in rev-vdW-DF2, 1e-23 Pa in r²SCAN+rVV10, 1e-18 Pa in optB88-vdW and 1e-5 Pa in RPBE.", "rev-vdW-DF2": {"outcomes": {"50 to 75 °C": "no growth of Rh", "100 to 650 °C": "self-limited growth"}, "°C": [100, 150, 200, 250, 300, 350, 400], "Rh in a cycle": [0.43, 1.7, 2.0, 2.1, 2.1, 2.1, 2.2], "Rh from the precursor alone, with no sink for its carbon": [0.012, 0, 0, 0, 0, 0.0053, 0], "Rh from the precursor alone, if its residues can form solids, and its carbon graphite, with no barrier": [0.028, 0, 0, 0, 0, 0.2, 3.4], "C left in broken ligands by its first dose": [7.7, 14, 15, 16, 16, 16, 16], "at_75_°C_where_the_cycles_give_no_growth": {"left_on_each_nm2": {"O*": 5.3, "CHCHC*": 2.6, "H*": 1.2, "CCHCHC*": 1.1}, "most_limiting_step": "CHCHC* → CHC* + CH*, in the dose and purge of O2. Its barrier on the bare face is 1.14 eV. Made ten times faster both ways, it raises the growth a few cycles later from 0.033 to 0.064, the most of 47 tried that pile up no residue. Over the last 20 of 200 more cycles the mean growth is 0.068 with that haste, and 0.029 without."}}, "r²SCAN+rVV10": {"outcomes": {"50 °C": "no growth of Rh, with solid Rh2O3 favoured", "75 to 100 °C": "no growth of Rh", "125 to 650 °C": "self-limited growth"}, "°C": [100, 150, 200, 250, 300, 350, 400], "Rh in a cycle": [0, 0.91, 1.9, 2.0, 2.0, 2.0, 2.1], "Rh from the precursor alone, with no sink for its carbon": [0, 0.01, 0, 0, 0, 0, 0], "Rh from the precursor alone, if its residues can form solids, and its carbon graphite, with no barrier": [0, 0.0099, 0.0068, 0, 0, 0.01, 3.1], "still_changing_in_the_last_cycle": "50 °C", "C left in broken ligands by its first dose": [8.4, 13, 15, 16, 16, 16, 16], "at_100_°C_where_the_cycles_give_no_growth": {"left_on_each_nm2": {"H*": 7.6, "O*": 4.8, "CCHCHC*": 4.2, "CHCHC*": 0.12}, "most_limiting_step": "CCHCHC* + O* → CCHCHCO*, in the dose and purge of O2. Its barrier on the bare face is 1.94 eV. Made ten times faster both ways, it raises the growth a few cycles later from 0.00034 to 0.0017, the most of 28 tried that pile up no residue. Over the last 20 of 200 more cycles the mean growth is 0.0023 with that haste, and 0.00033 without."}}, "optB88-vdW": {"outcomes": {"50 to 75 °C": "no growth of Rh", "100 to 650 °C": "self-limited growth"}, "°C": [100, 150, 200, 250, 300, 350, 400], "Rh in a cycle": [0.53, 1.8, 2.0, 2.1, 2.2, 2.2, 2.4], "Rh from the precursor alone, with no sink for its carbon": [0, 0, 0, 0, 0, 0.0054, 0], "Rh from the precursor alone, if its residues can form solids, and its carbon graphite, with no barrier": [0.0055, 0, 0, 0, 0, 0.11, 3.2], "C left in broken ligands by its first dose": [5.1, 13, 15, 16, 16, 16, 16], "at_75_°C_where_the_cycles_give_no_growth": {"left_on_each_nm2": {"O*": 7.1, "CHCHC*": 3.5, "CH3CO*": 0.96, "CCHC*": 0.92}, "most_limiting_step": "None was confirmed. Making CH3CO* → CO* + CH3* ten times faster both ways raises the growth a few cycles later from 0.0013 to 0.046, the most of 28 tried that pile up no residue, but that gain fades. Over the last 20 of 200 more cycles the mean growth is 0.0014 with that haste, and 0.001 without. No other step was followed so long."}}, "RPBE": {"outcomes": {"50 to 350 °C": "no growth of Rh", "375 to 650 °C": "etching"}, "°C": [100, 150, 200, 250, 300, 350, 400], "Rh in a cycle": [0, 0, 0, 0, 0, -0.073, -1.5], "Rh from the precursor alone, with no sink for its carbon": [0, 0, 0, 0, 0, 0, 0], "Rh from the precursor alone, if its residues can form solids, and its carbon graphite, with no barrier": [0, 0, 0, 0, 0, 0, 0], "C left in broken ligands by its first dose": [0, 0, 0, 0, 0, 0, 0], "at_350_°C_where_the_cycles_give_no_growth": {"left_on_each_nm2": {}}}, "rev-vdW-DF2, if every adsorbate crowds every other": {"50 to 75 °C": "no growth of Rh, with solid RhO2 favoured", "100 °C": "no growth of Rh", "125 to 150 °C": "no growth of Rh, with solid C favoured", "175 to 250 °C": "self-limited growth, with solid C favoured", "275 to 650 °C": "self-limited growth"}}, "one_simulated_cycle": {"about": "Cycle 3 of rev-vdW-DF2's simulation at 250 °C, on each nm². Only the largest amounts are given.", "doses": [{"dose": "Rh(C2H4)2Cp", "gases_given_off_less_taken_up": {"H2(g)": 6.2, "Rh(C2H4)2Cp(g)": -2.1, "C2H4(g)": 1.4}, "left_after_its_purge": {"CCHCHCHC*": 2.1, "CCHCHC*": 1.4}}, {"dose": "O2", "gases_given_off_less_taken_up": {"O2(g)": -24, "CO2(g)": 16, "H2O(g)": 3.6, "H2(g)": 0.83}, "left_after_its_purge": {"O*": 13}}, {"dose": "H2", "gases_given_off_less_taken_up": {"H2(g)": -13, "H2O(g)": 13}, "left_after_its_purge": {}}]}, "simulated_window_up_to_400_°C": {"rev-vdW-DF2": "100 to 400 °C", "r²SCAN+rVV10": "125 to 400 °C", "optB88-vdW": "100 to 400 °C", "RPBE": "none", "agreement": "The functionals disagree on whether there is one.", "rev-vdW-DF2, if every adsorbate crowds every other": "275 to 400 °C", "rev-vdW-DF2, if the steps whose tops weren't found have no barrier": "100 to 400 °C", "what the precursor's own deposition leaves of each window if its carbon can also become graphite with no barrier": {"rev-vdW-DF2": "100 to 350 °C", "r²SCAN+rVV10": "125 to 375 °C", "optB88-vdW": "100 to 350 °C"}, "caveat": "Within rev-vdW-DF2's window, a long dose of the precursor by itself favours solid C. It might go on decomposing on that solid, which the model can't show, so a real window may end far lower.", "solids_within_a_cycle": "At 250 °C rev-vdW-DF2 favours solid C after Rh(C2H4)2Cp, by 0.81 eV an atom; and RhO2 after O2, by 0.38 eV an atom. The model keeps such atoms on top, for another dose to remove, so a real film may be less pure, or that solid."}}